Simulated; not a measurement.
{"material": "amorphous Al₈₇Ti₁₃ oxide", "nominal_atomic_percent": {"Al": 33.92, "O": 61.01, "Ti": 5.07}, "how_its_cells_were_made": "The learned potential PET-MAD-S 1.6 cooled 6 melts of about 100 atoms (starting temperature 3000 to 3400 K) at 66 to 74 K/ps, with its pressure corrected to DFT's, to 45% of their starting temperature, and then to 300 K in a few ps. VASP, in r²SCAN+rVV10 without spin, then relaxed each glass's atoms and volume at 0 K. Springs kept the hot anions from pairing. So fast a quench leaves more disorder than a real glass has, and the composition may really crystallise or unmix.", "cell": "Number 2 of 6. One cell's values scatter about the glass's.", "atoms_in_the_cell": {"Al": 34, "O": 61, "Ti": 5}, "structure": {"method": "A learned potential's quench, last relaxed in r²SCAN+rVV10 by our DFT code.", "cubic_cell_side_angstrom": 10.297, "positions_angstrom": {"Al": [[6.79, 5.3, 0.73], [6.43, 4.31, 8.05], [6.12, 1.4, 3.73], [5.61, 7.68, 0.46], [3.38, 3.33, 7.67], [9.61, 7.24, 4.29], [8.8, 2.56, 5.08], [9.24, 7.73, 7.54], [6.15, 4.47, 3.82], [3.57, 3.34, 3.38], [8.97, 0.91, 1.96], [2.9, 2.31, 0.57], [0.01, 3.57, 0.38], [1.51, 5.61, 4.39], [0.81, 6.34, 0.9], [1.26, 5.58, 8.3], [4.25, 6.42, 4.72], [3.1, 8.09, 9.44], [8.06, 10.13, 4.73], [0.34, 2.89, 7.66], [4.24, 6.41, 7.77], [9.02, 5.19, 6.33], [2.97, 7.97, 2.25], [3.81, 5.26, 1.68], [5.56, 8.85, 3.52], [8.17, 7.84, 1.72], [5.25, 0.37, 0.92], [0.36, 0.12, 6.33], [1.06, 2.39, 3.0], [2.21, 0.67, 8.77], [5.79, 1.5, 6.85], [2.98, 0.16, 4.16], [0.69, 9.45, 3.56], [4.38, 9.28, 6.87]], "O": [[3.74, 3.53, 1.51], [7.33, 5.41, 7.04], [2.75, 1.77, 3.5], [4.65, 4.68, 7.89], [7.69, 3.92, 4.63], [3.11, 9.51, 8.19], [4.18, 7.73, 3.55], [6.11, 9.41, 10.27], [2.61, 6.68, 8.26], [5.27, 2.89, 3.81], [1.73, 4.06, 7.46], [1.45, 7.83, 10.16], [8.46, 6.57, 3.12], [9.22, 0.9, 5.61], [1.91, 4.05, 3.61], [8.67, 7.02, 5.78], [1.09, 1.29, 7.43], [6.44, 8.18, 2.18], [9.49, 3.45, 6.45], [10.04, 5.38, 4.73], [7.37, 8.1, 7.52], [2.84, 5.84, 5.49], [5.22, 0.19, 2.78], [7.11, 4.55, 2.29], [10.28, 8.87, 6.84], [9.97, 7.6, 1.42], [6.71, 1.15, 5.37], [1.29, 2.67, 1.22], [8.89, 2.37, 0.96], [7.39, 6.9, 0.36], [8.73, 9.64, 1.19], [9.77, 2.99, 3.62], [2.82, 2.38, 9.09], [1.03, 5.07, 9.96], [4.86, 7.47, 9.02], [1.46, 10.2, 5.01], [4.36, 5.07, 3.37], [2.38, 6.3, 1.85], [1.04, 7.37, 3.91], [6.38, 1.68, 0.5], [4.24, 9.89, 5.21], [10.01, 6.07, 7.62], [5.13, 5.89, 0.8], [3.64, 0.76, 0.5], [4.77, 7.49, 6.42], [7.77, 0.93, 3.26], [4.2, 2.2, 6.67], [5.75, 10.17, 7.6], [9.04, 8.51, 9.14], [6.71, 2.61, 7.85], [2.3, 9.45, 2.8], [7.06, 4.22, 9.7], [9.3, 9.0, 4.01], [8.11, 0.71, 8.84], [9.71, 3.11, 9.09], [3.9, 8.32, 0.81], [9.92, 4.89, 1.61], [6.79, 8.77, 4.85], [0.97, 0.16, 9.89], [5.98, 5.95, 4.87], [0.24, 0.73, 2.75]], "Ti": [[8.88, 4.7, 3.11], [7.69, 2.31, 9.75], [10.25, 9.06, 0.07], [6.83, 7.2, 6.0], [7.2, 9.5, 8.81]]}}, "density": {"method": "The volume that VASP's r²SCAN+rVV10 gave after the learned potential's quench.", "known_error": "It was 4% from the measured density (root mean square) in 45 oxide glasses and dense films.", "g_per_cm3": 3.24}, "thermal_conductivity": {"method": "Calculated by the harmonic theory of Allen and Feldman, in r²SCAN+rVV10 without spin, by our plane-wave PAW DFT code. That relaxed the cell's atoms again at its volume, to 0.003 eV/Å, and found its force constants by perturbation theory, at 500 eV and Γ. They were interpolated to 4×4×4 wavevectors, with the long-ranged forces of the Born charges. A mode's diffusivity sums its couplings to the others by the heat flux, and we gave that sum's delta function a Gaussian's standard deviation of 1.5 meV, which is four spacings of the lower half of the modes. The modes have Bose–Einstein statistics, and the structure is frozen at every temperature. Anharmonicity, the long free paths of sound waves, any electrons' heat and a film's interfaces are left out.", "known_error": "It usually reads low, and it failed its check on films. For about 55 bulk oxide glasses at room temperature, it gave a median 0.8 of the measured value, and 0.65 to 1.1 for eight in ten. About a quarter of those were measured as diffusivities, which we multiplied by our own heat capacities. For 19 oxide and nitride films the median was 0.8 too, but that range was 0.5 to 1.6, and it predicted the changes between one laboratory's films no better than assuming none. In–Zn and In–Ga–Zn oxides read 0.45 to 0.75, and no oxide of Hf or Zr could be checked. Other temperatures are nearly unchecked, and the cold values can be much lower still, as Si₃N₄'s was at 100 K.", "at_300_k_w_per_m_k": 1.44, "along_x_y_and_z_at_300_k_w_per_m_k": [1.52, 1.56, 1.24], "by_temperature_w_per_m_k": {"100 K": 0.562, "150 K": 0.882, "200 K": 1.13, "250 K": 1.31, "300 K": 1.44, "400 K": 1.62, "500 K": 1.72, "600 K": 1.78}}, "dielectric_response": {"method": "Perturbation theory in r²SCAN+rVV10 by our DFT code, on a shifted 2×2×2 mesh, with the ions' part from the harmonic modes at Γ. One soft mode can dominate that part in a cell.", "known_error": "These weren't themselves checked against measurements. In 356 oxide cells both constants were a median 2% above those of a method in VASP, whose static constant erred by about 25% against measured oxides. That one was 1.6 to 1.8 times too high for five of nine films with much La or Zr, and only 0.4 to 0.6 of the four highest measured constants, those of Nb₂O₅, SrTa₂O₆, LaLuO₃ and a bismuth borate.", "electronic_dielectric_constant": 3.15, "static_dielectric_constant": 10.1, "mean_born_charges_e": {"Al": 2.84, "O": -1.94, "Ti": 4.36}}, "run_times": ["r²SCAN+rVV10 relaxation, perturbation theory with a field and Allen–Feldman sums in our DFT code (100 atoms): 396 s on 16 vCPUs (AMD EPYC)."]}